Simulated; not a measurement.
{"formula": "Ca(OH)Cl", "space_group": "P6_3mc", "property": "point defect", "of": {"defect": "O vacancy"}, "method": {"name": "r²SCAN supercell at one k-point, searched from several starting structures in PBEsol, corrected for its size, and set against HSE06's band edges", "program": "VASP 6.6.1, with our DFT code for the band edges and the permittivity, and pydefect 0.10.1 for the correction", "known_error": "Seven anion vacancies' levels were 0.6 eV from measured ones on average; formation energies were 0.5 eV off for Schottky and Frenkel pairs, nearly all in halides, and a like calculation of neutral oxygen vacancies was 0.8 eV off."}, "notes": ["Charges from +2 to −2 were calculated, in a supercell of 56 atoms whose images lie 10.2 Å apart. There, at one mean-value k-point, away from Γ, VASP relaxed nine defect structures with PBEsol, and then, with r²SCAN, the best at each charge that the defect held. A relaxation stops, often at its first step in the second functional, once it is predicted to gain under 4 meV more in the first or 8 meV in the second, and that gain is counted. One that runs out of steps may have up to 50 meV left. The size correction (after Kumagai and Oba) uses a static permittivity of 6.2 to 7.0 by axis.", "The remaining notes are on the crystal's structure and ground state.", "The gap in r²SCAN is typically 20 to 30% too narrow, by our tests."], "caution": "Some of these results are doubtful; see the notes after them.", "values": {"host_band_gap_eV": 6.89, "stable_charges": [2, 0], "further_charges_may_be_stable": true, "transition_levels": [{"charges": "+2/0", "above_valence_band_eV": 2.46, "below_conduction_band_eV": 4.43}], "formation_energy_with_fermi_level_at_valence_band_top_eV": {"+2": -3.06, "0": 1.87, "-1": 8.84, "-2": 16.34}, "formation_energy_with_fermi_level_in_mid_gap_eV": 1.87, "growth_for_these_energies": {"favours_the_defect": "most", "chemical_potentials_from_elements_at_0_K_eV": {"O": -2.64}, "in_equilibrium_with": ["H₂ gas at 1000 K and 1 bar", "solid CaO from the Materials Project", "solid Ca₄OCl₆ from the Materials Project"]}, "opposite_growth": {"chemical_potentials_from_elements_at_0_K_eV": {"O": -1.1}, "in_equilibrium_with": ["O₂ gas at 1000 K and 1 bar"], "adds_to_formation_energy_eV": 1.54}}, "structure": {"cell": {"a": 3.866, "c": 9.81}, "sites": [["Ca", "2b", "1/3", "2/3", 0], ["O", "2a", 0, 0, 0.0667], ["H", "2a", 0, 0, 0.1652], ["Cl", "2b", "1/3", "2/3", 0.3164]], "relaxed_in": "r²SCAN", "starting_structure": "a calculated one from the Materials Project"}, "ground_state": {"method": "r²SCAN", "program": "our DFT code", "energy_above_hull_meV_per_atom": 0, "magnetic_order": "none"}, "notes_on_the_results": {"notes": ["Aligned by the mean electrostatic potential, HSE06's valence-band top lies 0.62 eV below r²SCAN's, and its conduction-band bottom 0.17 eV above r²SCAN's, whose gap is 6.11 eV with the supercell's settings. Unless it is said below, a deep level stays put while those edges move, so its depth changes by that edge's shift.", "The level (+2/0) takes more than one electron at once (negative U), and there the charge +1 lies 1.13 eV higher. No negative state was found to be stable in the gap (though the crossing (0/−1) lies only 0.08 eV inside the conduction band).", "At a charge of +2, one H atom nearby moves 1.5 Å away from the site, and then has 2 Cl at 1.55 Å. At a charge of 0, one H atom nearby moves 1.1 Å, into the empty site, and then has 3 Ca at 2.29 Å.", "At a charge of −2 it or the atoms near it can rearrange, but the best such structure that was found misses being stable by 0.68 eV where it comes nearest: one H atom nearby moves 1.2 Å, into the empty site, and then has 3 Ca at 2.17 to 2.28 Å, while 3 other H atoms move 0.6 Å.", "With the Fermi level at the valence-band top, Cl on O's site and a distant vacancy of Cl together cost 0.6 eV less, so there this vacancy may turn into such a pair.", "With the Fermi level at the valence-band top, the formation energy is 0.54 eV at a charge of +1. By these runs that charge is never stable.", "Cl₂, H₂ and O₂ are taken as no richer than at 1000 K and 1 bar, and all else is at 0 K. With the Fermi level less than 1.53 eV above the valence-band top its energy is below zero, so it would form until it had pushed the Fermi level back.", "At a charge of 0 it has in effect become H on O's site beside a vacancy of H. No barrier to that change was calculated, so a plain vacancy may persist, with other levels. Only the nearest neighbours are listed, so longer bonds may be left out. HSE06 often makes so wide a gap too narrow, by a few tenths of an eV or, in the widest, by over 2 eV, so levels may lie further from one edge or both than is given, and one just inside the true gap may be missed. The edges' error also passes into the formation energies of charged states, and of those with a shallow or localised carrier."]}, "run_times": {"this_property": ["Our DFT code, r²SCAN single point (8 atoms, 108 k-points): 7 s on 4 vCPUs (Intel Xeon).", "Our DFT code, HSE06 single point with band energies (8 atoms, 50 k-points, bands at 1 k-point): 7 s on 16 vCPUs (AMD EPYC).", "Our DFT code, r²SCAN single point with band energies (8 atoms, 192 k-points, bands at 4 k-points): 8 s on 4 vCPUs (Intel Xeon).", "Our DFT code, r²SCAN DFPT Γ-point phonons, permittivity and Born charges with their ground state (8 atoms, 108 k-points, further k-points of its own for the field's response): 23 s on 4 vCPUs (AMD EPYC).", "pydefect, finite-size charge corrections, 12 runs: 2 to 3 s each on 4 vCPUs (Intel Xeon), summing to 28 s.", "Its runs, timed or not, include those on the perfect crystal, and any on an element, but not those behind its hull of competing phases."]}}